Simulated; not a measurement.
{"formula": "BaAgPuO5", "space_group": "C2/c", "property": "electric field gradients and quadrupole couplings", "method": {"name": "r²SCAN+U (U = 1 eV on Pu)", "program": "dft", "known_error": "In our tests on 74 crystals, none a known magnet or with a U, 83 quadrupole couplings lay typically 10% from the measured ones, but small ones can be far off, and in four salts with nearly degenerate d orbitals Fe's Mössbauer splittings were mostly 1.6 to 3 times too large."}, "notes": ["The gradients are for atoms at rest. Vzz is the tensor's principal value of largest size. A coupling is the size of eQVzz/h, for the isotope's tabulated quadrupole moment Q (Stone, IAEA, INDC(NDS)-0833, 2021). A site's number counts its element's sites in the structure's order.", "Spin–orbit coupling is left out, which can move the gradients at and beside Pu. In our tests it moved some heavy elements' by next to nothing, and Bi's in Bi₂Se₃ by over half.", "The gradients are those of the magnetic state, whose order, uneven filling of the orbitals or slight distortion can give a site a gradient or an asymmetry that the structure's symmetry forbids. Where it makes a site's atoms differ, the largest is given. An NQR line leaves out the hyperfine field of that order, which would split it.", "The remaining notes are on the crystal's structure and ground state.", "With spin–orbit coupling a gap in r²SCAN+U is usually too narrow, so it needn't be nearer the real one than the gap without.", "r²SCAN+U can choose the wrong magnetic order, or give one to a crystal that really has none."], "caution": "Some of these results are doubtful; see the notes after them.", "structure": {"cell": {"a": 7.792, "b": 9.877, "c": 8.118, "beta": 115.83}, "sites": [["Ag", "4e", 0, 0.0132, 0.25], ["Ba", "4e", 0, 0.4289, 0.25], ["Pu", "4c", 0.25, 0.25, 0], ["O", "4e", 0, 0.7061, 0.25], ["O", "8f", 0.0964, 0.199, 0.1134], ["O", "8f", 0.2193, 0.4453, 0.0615]], "relaxed_in": "r²SCAN+U (U = 1 eV on Pu)", "starting_structure": "a calculated one from the Alexandria database"}, "values": {"sites": {"Ag": {"Vzz_1e21_V_per_m2": -11.5, "asymmetry": 0.57}, "Ba": {"Vzz_1e21_V_per_m2": 13.5, "asymmetry": 0.15, "isotope": "137Ba", "quadrupole_coupling_size_MHz": 77.2, "highest_NQR_line_MHz": 38.8}, "Pu": {"Vzz_1e21_V_per_m2": null}, "O1": {"Vzz_1e21_V_per_m2": 5.05, "asymmetry": 0.79, "Vzz_axis": "towards a neighbouring Pu", "isotope": "17O", "quadrupole_coupling_size_MHz": 3.13, "highest_NQR_line_MHz": 0.856}, "O2": {"Vzz_1e21_V_per_m2": 6.14, "asymmetry": 0.09, "Vzz_axis": "towards a neighbouring Pu", "isotope": "17O", "quadrupole_coupling_size_MHz": 3.8, "highest_NQR_line_MHz": 1.14}, "O3": {"Vzz_1e21_V_per_m2": -5.05, "asymmetry": 0.66, "Vzz_axis": "at 89° to its shortest bond (to Pu)", "isotope": "17O", "quadrupole_coupling_size_MHz": 3.13, "highest_NQR_line_MHz": 0.876}}}, "ground_state": {"method": "r²SCAN+U", "program": "dft", "energy_above_hull_meV_per_atom": 98, "magnetic_order": "antiferromagnetic"}, "notes_on_the_results": {"notes": ["In 10²¹ V/m², Vzz comes out as +68.5 (asymmetry 0.84) at Pu. That isn't given as a value, since the f shell may be partly filled, and this calculation can't be relied on for which of its orbitals are filled.", "By Löwdin's projections, O1's p orbital along the axis of Vzz holds 1.48 electrons, and the two across it 1.63 each on average; O2's p orbital along the axis of Vzz holds 1.45 electrons, and the two across it 1.59 each on average; O3's p orbital along the axis of Vzz holds 1.67 electrons, and the two across it 1.56 each on average. These counts move charge from anions to cations, so they compare only between sites with like neighbours, and to about 0.03 electron. In our tests an imbalance of under 0.2 electron followed the gradient poorly.", "Where the asymmetry is near 1, Vzz's sign and axis say little.", "The remaining notes are on the crystal's structure and ground state.", "The ground state's moments on plutonium are the spins alone, without the orbital moments that spin–orbit coupling brings. The real moments on plutonium, and their order, may be quite different, or they may vanish.", "The electrons with a U may settle in several states, and this is the lowest that a search found in this cell."]}, "run_times": {"this_property": ["r²SCAN+U single point with electric field gradients (16 atoms, 144 k-points, spin-polarised): 63 s on 16 vCPUs (Intel Xeon).", "r²SCAN+U single point (16 atoms, 144 k-points, spin-polarised): 63 s on 16 vCPUs (Intel Xeon).", "Together these used 34 vCPU-minutes."]}}